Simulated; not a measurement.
{"formula": "Sr2NiRuZn6", "space_group": "R-3m", "property": "electric field gradients and quadrupole couplings", "method": {"name": "r²SCAN", "program": "our DFT code", "known_error": "In our tests on 74 crystals, 83 quadrupole couplings of various elements lay typically 10% from the measured ones, and within 25% four times in five, though small ones can be far off."}, "notes": ["The gradients are for atoms at rest. Vzz is the tensor's principal value of largest size. A coupling is the size of eQVzz/h, for the isotope's tabulated quadrupole moment Q (Stone, IAEA, INDC(NDS)-0833, 2021).", "The gradient at Ni is less sure than the known error says. In our repeats of gradients over 0.3 × 10²¹ V/m² that passed our other checks, our DFT code's and VASP's sizes differed by over a quarter at 17 of 48 sites of Ni and 12 of 44 of Ir, against 4% of all others."], "caution": "Some of these results are doubtful; see the notes after them.", "values": {"sites": {"Sr": {"Vzz_1e21_V_per_m2": 1.97, "asymmetry": 0.0, "isotope": "87Sr", "quadrupole_coupling_size_MHz": 14.5, "highest_NQR_line_MHz": 2.42}, "Ni": {"Vzz_1e21_V_per_m2": 0.36, "asymmetry": 0.0, "isotope": "61Ni", "quadrupole_coupling_size_MHz": 1.39, "highest_NQR_line_MHz": 0.695}, "Ru": {"Vzz_1e21_V_per_m2": 2.25, "asymmetry": 0.0, "isotope": "101Ru", "quadrupole_coupling_size_MHz": 25.0, "highest_NQR_line_MHz": 7.51}, "Zn": {"Vzz_1e21_V_per_m2": -10.7, "asymmetry": 0.12, "Vzz_axis": "towards a neighbouring Ni", "isotope": "67Zn", "quadrupole_coupling_size_MHz": 31.5, "highest_NQR_line_MHz": 9.43}}}, "structure": {"cell": {"a": 6.397, "c": 17.089}, "sites": [["Sr", "6c", 0, 0, 0.2097], ["Ni", "3a", 0, 0, 0], ["Ru", "3b", 0, 0, 0.5], ["Zn", "18h", 0.1442, 0.8558, 0.6088]], "relaxed_in": "r²SCAN", "starting_structure": "a calculated one from the Alexandria database"}, "ground_state": {"method": "r²SCAN", "program": "our DFT code", "energy_above_hull_meV_per_atom": 4, "magnetic_order": "none"}, "notes_on_the_results": {"notes": ["Among the atoms of Zn, Vzz lies along 3 different directions.", "At Sr, Ni and Ru, a coarser mesh of k-points may change the gradient by up to a quarter, or by 0.04 × 10²¹ V/m² where it is small."]}, "run_times": {"this_property": ["Our DFT code, r²SCAN single point with electric field gradients, 2 runs (10 atoms): 15 s (1,024 k-points) and 17 s (13×13×13 k-mesh) on 16 vCPUs (AMD EPYC)."]}}